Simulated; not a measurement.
{"title": "Diffusion of Pt through Ti₂N, by Ti vacancies", "series": ["Guests in Ti₂N, on the Ti site", "Pt in conducting nitrides, on a metal's site"], "method": "Plane-wave PAW DFT in our DFT code, in a neutral periodic cell of the ideal crystal, of fixed size, at 0 K, with no zero-point energy or spin–orbit coupling. The learned potential PET-MAD-S 1.6 proposed starting structures, and gives none of the values. r²SCAN relaxed them with quicker settings: a 2×2×2 k-mesh, a smearing of 0.2 eV, coarser grids, larger cores for a host's late metals, and plane waves that fade out around 390 eV. r²SCAN's energies are single points at those structures, on a 6×6×6 mesh (interpolated from a coarser one) with that cutoff at 570 eV and a search for lower electronic and magnetic states, and are extrapolated from a smearing of 0.1 eV to none. PBEsol, RPBE and optB86b-vdW gave single points on the coarse mesh, with spin only where r²SCAN has moments and with those structures stretched to each one's own lattice, and take r²SCAN's correction for the mesh.", "search": "The potential found 16 forms and tried 71 paths between them. r²SCAN then made 15 relaxations, screened the saddles that could matter by single points, and made 10 climbing-image elastic bands, from bent starts. No saddle's vibrations were calculated. The search allows one vacancy, within 5.2 Å of the guest, and at most one host atom on a wrong site, so it leaves out clusters of vacancies. This is diffusion through the perfect lattice, while in a real film grain boundaries are often much faster.", "definitions": "The migration barrier is the highest saddle of the lowest path found on which the guest can travel without end, over the defect's lowest form. The pair has to travel as a whole, so the vacancy must also get round the guest, or leave it and come back. A binding energy is positive where the two attract. The activation energies are the highest saddle over the lone guest on its site, with and without the cost of making the vacancy, and hold at low temperature while few guests are paired. But where a vacancy costs less than the binding energy, most guests on these sites are paired in equilibrium, so the one with equilibrium vacancies counts from the pair, and equals the migration barrier. Clusters aren't allowed for. A guest that prefers another sort of site has to pay that difference too. A removed host atom goes to a reservoir at either of two limits. Each is where the host meets that pure element (hexagonal close-packed Ti; N₂ gas) or, if that comes first, where the other element's vacancies cost nothing. Each method has its own limits, which are named as in r²SCAN. These are outer bounds, which ignore antisites, the host's other compounds and any that the guest would form. A relaxation volume is by how much the defect would swell the crystal at a fixed shape (which the bulk modulus also assumes), and directions are on the conventional cell's three axes.", "known_errors": "Against measurements, the main method's activation energies with equilibrium vacancies, taken at a pure element's chemical potential or midway between the two and not at these records' narrower limits, were 51% off on average (2.25 eV, and at worst 101% too high, for Mo in MoSi₂) for 10 cases in TiC, ZrC, NbC, NiAl, MoSi₂, TiSi₂, CoSi₂ and TiN, and 9 were too high. That misses our mark for the values. The other functionals erred alike. The cell's size and the search's limits explain a part. The rest, which wasn't tested, is probably that real samples are off stoichiometry, and diffuse by clusters of defects or along boundaries. So diffusion in a real film may be many decades faster. The barrier wasn't checked apart from the other terms. In tests, a final mesh 1.6 times as dense moved 9 barriers by 0.01 eV on average (0.4% of their size, and 0.03 eV at most), and 21 vacancies' formation energies by 0.03 eV on average (1.4% of their size, and 0.13 eV at most). Cells of twice the size moved 14 barriers by 0.09 eV on average (3.0% of their size, and 0.39 eV at most), and 12 vacancies' formation energies by 0.07 eV on average (2.3% of their size, and 0.29 eV at most). VASP in our DFT code's place moved 7 barriers by 0.01 eV on average (0.3% of their size, and 0.02 eV at most), and 4 vacancies' formation energies by 0.01 eV on average (0.3% of their size, and 0.02 eV at most). The search can miss a lower path or form. Of 53 routes that a test searched again, twice as hard and with other potentials, 4 ended with a saddle or a resting form over 0.1 eV lower, and 2 with one that much higher, by up to 23% of the barrier. Binding energies are less sure in proportion. The denser mesh moved 7 of them by 0.03 eV on average (9% of their size, and 0.06 eV at most), and the larger cells moved 10 by 0.04 eV (10%, and 0.14 eV at most).", "host": {"name": "Ti₂N", "structure": "anti-rutile", "space_group": "P4_2/mnm (136)", "r²SCAN lattice constants, Å": [4.935, 4.935, 3.023], "r²SCAN bulk modulus, GPa": 217, "supercell": "96 sites, at least 11.57 Å from their images", "formation energy, eV per atom": {"r²SCAN": -1.47, "PBEsol": -1.47, "RPBE": -1.18, "optB86b-vdW": -1.45}, "r²SCAN chemical potentials, in eV from the pure elements'": {"Ti-rich": {"Ti": 0.0, "N": -4.4}, "N-rich": {"Ti": -2.2, "N": 0.0}}}, "values": {"migration barrier, eV": {"r²SCAN": 2.24, "PBEsol": 2.27, "RPBE": 2.06, "optB86b-vdW": 2.14}, "vacancy's formation energy, eV": {"against pure Ti": {"r²SCAN": 3.86, "PBEsol": 4.1, "RPBE": 3.46, "optB86b-vdW": 3.94}, "Ti-rich": {"r²SCAN": 3.86, "PBEsol": 4.1, "RPBE": 3.46, "optB86b-vdW": 3.94}, "N-rich": {"r²SCAN": 1.66, "PBEsol": 1.89, "RPBE": 1.69, "optB86b-vdW": 1.76}}, "activation energy with equilibrium vacancies, eV": {"Ti-rich": {"r²SCAN": 5.47, "PBEsol": 5.7, "RPBE": 4.97, "optB86b-vdW": 5.49}, "N-rich": {"r²SCAN": 3.27, "PBEsol": 3.49, "RPBE": 3.19, "optB86b-vdW": 3.32}}, "binding energy of the lowest pair, eV": {"r²SCAN": 0.63, "PBEsol": 0.66, "RPBE": 0.55, "optB86b-vdW": 0.59}, "activation energy at a fixed concentration of vacancies, eV": {"r²SCAN": 1.61, "PBEsol": 1.61, "RPBE": 1.5, "optB86b-vdW": 1.55}, "r²SCAN binding energy of a pair 4.94 Å apart, partly with the quicker settings, eV": 0.11, "the path's highest hop that moves the guest": {"in which": "the guest moves 2.65 Å", "its top over the lowest pair, eV": {"r²SCAN": 0.93, "PBEsol": 1.19, "RPBE": 0.85, "optB86b-vdW": 1.0}}, "directions": "That barrier is for travel within the (0 0 1) plane or any equivalent. A vacancy that goes further than 5.2 Å from the guest wasn't tried, and might open more directions at that barrier.", "migration barrier in all three dimensions (an upper bound), eV": {"r²SCAN": 2.26, "PBEsol": 2.33, "RPBE": 2.09, "optB86b-vdW": 2.21}, "agreement": "r²SCAN, PBEsol, RPBE and optB86b-vdW put the migration barrier from 2.06 to 2.27 eV, a spread of 9% of r²SCAN's value."}, "rates": {"about": "Each is log₁₀ of a rate in s⁻¹, as ν exp(−E/kT) with that functional's energy. ν is 5.3 THz, the frequency in a sine-shaped well of the limiting hop's r²SCAN height, length and mass. That leaves out the entropy and the number of equivalent hops, which can add two or more decades, and an error of 0.1 eV is 0.75 decades at 400 °C.", "one pair's passages over the highest saddle": {"100 °C": {"r²SCAN": -17.5, "PBEsol": -17.9, "RPBE": -15.1, "optB86b-vdW": -16.2}, "400 °C": {"r²SCAN": -4.0, "PBEsol": -4.3, "RPBE": -2.7, "optB86b-vdW": -3.3}, "800 °C": {"r²SCAN": 2.2, "PBEsol": 2.1, "RPBE": 3.1, "optB86b-vdW": 2.7}}}, "the lowest form, in r²SCAN": {"form": "The guest is on a site of Ti, 0.04 Å from its centre. Empty site: Ti (3.0 Å from the guest).", "guest's nearest atoms' distances, Å": {"N": [2.07, 2.19, 2.21]}, "guest's moment, μB": 0.0, "relaxation volume, Å³": -2.4, "atoms around the guest (x y z from it, Å)": "N -1.46 -1.47 -0.07; N 1.09 1.09 1.55; N 1.14 1.14 -1.51; Ti 2.02 2.02 0.03; Ti -2.36 -0.38 -1.57; Ti -0.38 -2.36 -1.57; Ti -2.44 -0.44 1.46; Ti -0.44 -2.44 1.46; Ti -0.46 2.42 -1.54; Ti 2.42 -0.46 -1.54; Ti -0.44 2.49 1.51; Ti 2.49 -0.44 1.51; Ti 0.04 0.03 3.02"}, "the highest saddle, in r²SCAN": {"on a hop in which": "an atom of Ti moves 2.83 Å", "that atom's nearest atoms' distances, Å": {"N": [1.94, 2.3]}, "guest's nearest atoms' distances, Å": {"N": [2.09, 2.1, 2.62], "Ti": [2.66, 2.7]}, "guest's moment, μB": 0.0, "relaxation volume, Å³": -0.5, "atoms around the guest (x y z from it, Å)": "N -1.17 -1.72 0.25; N 1.37 0.89 -1.32; N 1.62 0.92 1.84; Ti -2.20 -0.69 -1.32; Ti -0.13 2.36 -1.31; Ti -0.18 1.17 2.53; Ti 0.30 -0.15 -2.85; Ti -2.19 -0.67 1.74; Ti 2.26 1.84 0.25; Ti -0.13 -2.64 -1.27; Ti -0.06 -2.52 1.75; Ti 2.74 -0.64 -1.29; Ti -2.53 1.80 0.25; Ti 2.74 -0.69 1.74; N -1.13 -1.65 -2.80"}, "path": {"about": "Energies here are r²SCAN's with the quicker settings, over form A, which is the lowest with the final ones. These hops can be repeated without end, and each round advances the guest by 2.47 Å along [0 1 0] on average.", "forms": {"A": {"energy, eV": 0.0, "form": "The guest is on a site of Ti, 0.04 Å from its centre. Empty site: Ti (3.0 Å from the guest)."}, "B": {"energy, eV": 0.23, "form": "The guest is on a site of Ti, 0.28 Å from its centre. Empty site: Ti (2.7 Å from the guest)."}, "C": {"energy, eV": 0.16, "form": "The guest is on a site of Ti, 0.22 Å from its centre. Empty site: Ti (2.8 Å from the guest)."}}, "hops": [{"from": "A", "to": "B", "in which": "an atom of Ti moves 2.83 Å", "top, eV": 2.21}, {"from": "B", "to": "C", "in which": "the guest moves 2.65 Å", "top, eV": 0.88}, {"from": "C", "to": "A", "in which": "an atom of Ti moves 2.78 Å", "top, eV": 2.09}]}, "run_times": ["r²SCAN relaxation of the perfect supercell, in our DFT code (96 atoms): 59 s on 16 vCPUs (AMD EPYC).", "r²SCAN single points at the full cutoff, on the fine mesh with a search for lower electronic states, and on the coarse mesh, in our DFT code, 9 runs (95 to 96 atoms): 586 to 3,104 s each on 16 vCPUs (AMD EPYC, Intel Xeon).", "single points in PBEsol, RPBE, optB86b-vdW, in our DFT code, 4 runs (95 to 96 atoms): 443 to 1,114 s each on 8 vCPUs (AMD EPYC, Intel Xeon).", "relaxations of a reference crystal or molecule in each functional, in our DFT code, 8 runs (1 to 6 atoms): 7 to 59 s each on 8 vCPUs (AMD EPYC).", "a search for forms and paths with the learned potential PET-MAD-S 1.6, which only proposes structures (95 atoms): 628 s on 8 vCPUs (AMD EPYC).", "a stretch of the search for the lowest path, which is many r²SCAN relaxations and elastic bands, in our DFT code, 2 runs (95 atoms): 2,156 to 2,734 s each on 16 vCPUs (AMD EPYC, Intel Xeon).", "a search for single sites' forms with the learned potential PET-MAD-S 1.6, which only proposes structures, 2 runs (95 to 96 atoms): 77 to 418 s each on 4 vCPUs (AMD EPYC).", "r²SCAN relaxations of one site, in our DFT code, 2 runs (95 to 96 atoms): 51 to 261 s each on 8 vCPUs (AMD EPYC)."]}